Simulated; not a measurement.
{"formula": "Sc4Rh7Si6", "space_group": "Im-3m", "property": "relaxed structure and formation energy", "method": {"name": "r²SCAN", "program": "dft", "known_error": "On alloys and other crystals with few anions or none in our tests, it missed measured formation enthalpies by 0.05 eV per atom and volumes by 1.5% on average. Its competing phases and elements may have used any of our builds. Put on one zero, their energies agreed within 0.13 meV per atom in nine of ten, but about one magnetic run in fifty ended in another state."}, "notes": ["A learned potential took the relaxation's first steps, and DFT finished it. No distortion of lower symmetry was looked for, except any that an order of spins or orbitals brings, so the crystal may be unstable against one.", "The hull is built from a list of measured and predicted phases of these elements, in the same method. Most of those were relaxed by a learned potential and then loosely by DFT, which in a few left the potential's cell as it was.", "In our tests the cohesive energies of 22 transition metals missed by 0.4 eV per atom on average, and a compound carries its elements' errors in proportion.", "The states at the Fermi level are averaged over about 0.1 eV.", "A label such as Rh1 counts that element's sites, in the structure's order.", "The formation energy is relative to hcp Sc (ferromagnetic in r²SCAN, unlike the real metal; the moments lower that metal by about 40 meV per Sc atom), fcc Rh and diamond Si.", "Our list of phases has no other structure of this formula, so none was compared."], "values": {"formation_energy_eV_per_atom": -1.115, "energy_above_hull_meV_per_atom": 0, "cohesive_energy_eV_per_atom": 5.95, "band_gap_eV": 0.0, "states_at_fermi_level_per_eV_per_atom": 0.47, "unenhanced_sommerfeld_coefficient_mJ_per_K2_per_mol_of_atoms": 1.12, "density_g_per_cm3": 6.93, "volume_Å3_per_atom": 15.07, "magnetic_order": "none", "dimensions_of_bonding": 3, "is_polar": false, "nearest_neighbours_Å": {"Rh–Si": 2.46, "Sc–Rh": 2.83}, "neighbours": {"Sc": "6 Rh at 2.83 Å and 6 Si at 2.89 Å [distorted cuboctahedron]", "Rh1": "6 Si at 2.57 Å [octahedron]", "Rh2": "4 Si at 2.46 Å, 4 Rh at 2.83 Å and 4 Sc at 2.83 Å [distorted cuboctahedron]", "Si": "5 Rh (4 at 2.46 and 1 at 2.57 Å), 1 Si at 2.86 Å and 4 Sc at 2.89 Å"}, "lowest_mixture_of_other_formulas": [{"formula": "ScRh2Si2", "space_group": "I4/mmm", "share_of_atoms": 0.441, "formation_energy_eV_per_atom": -1.088, "structure_is_by_analogy": true}, {"formula": "ScRhSi", "space_group": "Pnma", "share_of_atoms": 0.353, "formation_energy_eV_per_atom": -1.174, "structure_is_from": "the Materials Project"}, {"formula": "ScRh4Si2", "space_group": "Pnma", "share_of_atoms": 0.206, "formation_energy_eV_per_atom": -1.029, "structure_is_from": "OQMD"}], "energy_above_that_mixture_meV_per_atom": -9}, "structure": {"cell": {"a": 8.002}, "sites": [["Sc", "8c", 0.25, 0.25, 0.25], ["Rh", "2a", 0, 0, 0], ["Rh", "12d", 0.25, 0, 0.5], ["Si", "12e", 0.3215, 0, 0]], "relaxed_in": "r²SCAN", "before_relaxation": {"source": "a calculated one from the Alexandria database", "space_group": "Im-3m", "cell": {"a": 8.043}, "sites": [["Sc", "8c", 0.25, 0.25, 0.25], ["Rh", "2a", 0, 0, 0], ["Rh", "12d", 0.25, 0, 0.5], ["Si", "12e", 0.3192, 0, 0]]}}, "notes_on_the_results": {"notes": ["The relaxed crystal is itself among the listed phases, one built by analogy with a form of Sc₄Ir₇Si₆.", "No lower state came from starting with parallel or opposed spins."]}, "run_times": {"relaxation_and_ground_state": ["The learned potential PET-MAD, first guess at the structure, which DFT may not use (17 atoms): 13 s on 4 vCPUs (Intel Xeon).", "r²SCAN single point, 7 runs (17 atoms): from 8 s (5×5×5 k-mesh, light settings) to 14 s (32 k-points, spin-polarised) on 4 vCPUs (AMD EPYC), summing to 76 s.", "r²SCAN single point, 3 runs (spin-polarised, light settings): from 10 s (17 atoms, 5×5×5 k-mesh) to 25 s (34 atoms, 108 k-points) on 16 vCPUs (AMD EPYC), summing to 49 s.", "r²SCAN relaxation (17 atoms, 6×6×6 k-mesh, 5 steps): 10 s on 16 vCPUs (AMD EPYC).", "r²SCAN single point with band energies (17 atoms, 6×6×6 k-mesh, bands at 50 k-points): 9 s on 16 vCPUs (AMD EPYC).", "Together these used 24 vCPU-minutes."]}}